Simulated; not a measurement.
{"formula": "GaSbF6", "space_group": "C2/m", "property": "Bader charges", "method": {"name": "r²SCAN, with Bader's analysis of the density", "program": "our DFT code", "known_error": "In our tests on over 100 crystals, our DFT code's and VASP's mean charges of an element differed by 0.01 e in the median, and by about 0.3 e at most, in perchlorates, where our DFT code's match a calculation with all the electrons."}, "notes": ["A Bader charge is not an oxidation state: in a salt it's usually smaller, and in an alloy it also counts how the atoms share the space.", "Our own script averages the atoms' charges, and gives any maximum of the density on a bond between two like atoms of a non-metal or metalloid to those atoms.", "The values leave out spin–orbit coupling.", "The remaining notes are on the crystal's structure and ground state.", "The gap of a halide in r²SCAN is typically 25 to 35% too narrow, by our tests."], "values": {"mean_charges_e": {"Ga": 2.22, "Sb": 2.36, "F": -0.76}, "mean_basin_volumes_Å3": {"Ga": 6.5, "Sb": 15.6, "F": 15.9}}, "structure": {"cell": {"a": 9.471, "b": 5.776, "c": 5.498, "beta": 124.74}, "sites": [["Ga", "2a", 0, 0, 0], ["Sb", "2d", 0, 0.5, 0.5], ["F", "4i", 0.2297, 0, 0.1106], ["F", "8j", 0.0583, 0.2316, 0.2865]], "relaxed_in": "r²SCAN", "starting_structure": "a calculated one from the Alexandria database"}, "ground_state": {"method": "r²SCAN", "program": "our DFT code", "energy_above_hull_meV_per_atom": 98, "magnetic_order": "none"}, "notes_on_the_results": {"notes": ["The basins leave out 5% of the cell, where the density is under 0.001 electrons per bohr³."]}, "run_times": {"this_property": ["Our DFT code, r²SCAN single point with Bader charges (8 atoms, 7×7×7 k-mesh): 15 s on 4 vCPUs (AMD EPYC)."]}}